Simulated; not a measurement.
{"material": "amorphous Ge₀.₉Ca₀.₁O₁.₉ on Si₃Ge", "family": "amorphous insulators on silicon, germanium and other cubic channels", "design": {"channel": "Si3Ge", "host": "Ge", "guest": "Ca", "share": 0.1, "nitrogen": 0}, "what": "one cell of amorphous Ge₀.₉Ca₀.₁O₁.₉", "formula": "Ca4Ge36O76", "method": "Quenched from the melt with the learned potential PET-MAD, which also gave the vibrations, and relaxed with its cell in r²SCAN (our DFT code). The gap with vibrations is from one snapshot, so its difference from the gap at rest is noisy. A gap is at Γ. It passes over one filled level for every 20 anions, and up to as many empty ones that are spread over fewer than ten atoms. The optical permittivity is from r²SCAN in VASP.", "check_against_measurements": {"summary": "This method failed its check, against internal photoemission from one group on 12 channels and photoemission from seven groups on silicon. Between channels, a change in the insulator's conduction edge over the channel's valence edge was 0.68 eV off (root mean square), where 0.5 was allowed and predicting no change gives 0.70. A change of insulator was 0.69 eV off for electrons, against 0.64, and 0.87 for holes, against 0.92. Without silica, both were about twice as far off as predicting no change. Against internal photoemission, the conduction edges of insulators other than silica lay 0.5 eV too low on silicon, on average, and 0.5 eV too high on germanium. Barriers for holes were 0.7 eV too high on average, and Al₂O₃'s and HfO₂'s on silicon 0.9 to 2.3 eV too high. Nine of the alloy channels weren't compared, SiGe among them. The channel's gap, which the barrier for electrons subtracts, is unchecked, as are the density, the permittivity and the bonds.", "properties": {}}, "caveats": ["By our own rule, a cell is partly crystallised if its cations' strongest Bragg peak is over half a perfect crystal's. Glassy ones have 0.15 to 0.4 of it, and some lie between.", "The hybrid's gaps of these glasses can miss those of real films by about 2 eV either way. Silica's is 9.9 eV against a measured 8.9 (Afanas'ev and Stesmans, 2000)."], "quench_ps": 14.7, "partly_crystallised": false, "density_g_cm3": 3.567, "optical_permittivity_zz": 2.581, "gap_ev": {"r2scan": 3.357, "hse06": 4.512, "dielectric_dependent_pbe0": 6.671, "dielectric_dependent_pbe0_with_vibrations": 6.572}, "cations": {"Ca": {"anions_around": 5.25, "median_bond_angstrom": 2.395}, "Ge": {"anions_around": 4.028, "median_bond_angstrom": 1.755}}, "largest_force_left_ev_angstrom": 0.045, "structure_from_learned_potential": {"lattice_angstrom": [[12.275, 0.0, 0.0], [0.0, 12.275, 0.0], [0.0, 0.0, 12.275]], "sites_fractional": [["O", 0.0811, 0.3363, 0.8295], ["Ge", 0.7509, 0.1033, 0.5875], ["O", 0.2174, 0.2236, 0.3698], ["Ge", 0.6764, 0.6297, 0.0196], ["Ge", 0.9615, 0.915, 0.0837], ["O", 0.5749, 0.885, 0.8426], ["O", 0.9652, 0.6269, 0.4461], ["Ge", 0.1319, 0.9552, 0.4975], ["Ca", 0.2316, 0.8583, 0.218], ["O", 0.9798, 0.7492, 0.7675], ["O", 0.0825, 0.76, 0.3033], ["O", 0.3447, 0.7418, 0.3216], ["O", 0.0699, 0.5563, 0.8538], ["O", 0.21, 0.6893, 0.7137], ["Ge", 0.5684, 0.2531, 0.2747], ["O", 0.3369, 0.335, 0.5298], ["O", 0.1102, 0.425, 0.2861], ["Ge", 0.9756, 0.709, 0.2203], ["O", 0.7079, 0.9973, 0.4925], ["O", 0.1281, 0.0445, 0.8217], ["O", 0.2322, 0.939, 0.397], ["Ge", 0.6299, 0.4163, 0.4495], ["O", 0.3892, 0.1137, 0.4539], ["Ge", 0.5485, 0.491, 0.2139], ["O", 0.0578, 0.4146, 0.0459], ["O", 0.6824, 0.2178, 0.6381], ["Ge", 0.0717, 0.7124, 0.4423], ["Ca", 0.9358, 0.4806, 0.5356], ["O", 0.5949, 0.361, 0.1815], ["Ge", 0.4712, 0.8385, 0.5849], ["O", 0.3622, 0.5168, 0.6812], ["Ca", 0.4673, 0.7373, 0.1871], ["Ge", 0.3141, 0.221, 0.074], ["O", 0.7343, 0.7286, 0.7851], ["O", 0.3469, 0.652, 0.8837], ["Ge", 0.365, 0.1876, 0.8359], ["O", 0.2628, 0.4475, 0.9432], ["O", 0.0447, 0.1608, 0.0138], ["O", 0.2006, 0.9963, 0.6135], ["O", 0.4296, 0.9425, 0.6716], ["Ge", 0.4037, 0.4591, 0.5576], ["O", 0.4043, 0.9606, 0.2583], ["Ge", 0.7601, 0.8085, 0.1703], ["O", 0.7588, 0.0012, 0.6889], ["Ge", 0.349, 0.2462, 0.4183], ["O", 0.9577, 0.9583, 0.9489], ["Ge", 0.9468, 0.2967, 0.8068], ["Ge", 0.2921, 0.7705, 0.9454], ["O", 0.5432, 0.428, 0.5623], ["O", 0.5708, 0.676, 0.9362], ["O", 0.7667, 0.7353, 0.0471], ["O", 0.6461, 0.3149, 0.9639], ["Ge", 0.7338, 0.4027, 0.8963], ["Ge", 0.0985, 0.1223, 0.1389], ["O", 0.4136, 0.5352, 0.196], ["O", 0.642, 0.2861, 0.3957], ["O", 0.8448, 0.7409, 0.2658], ["O", 0.6314, 0.831, 0.2175], ["O", 0.8365, 0.8002, 0.5976], ["Ge", 0.0151, 0.0787, 0.9005], ["O", 0.4812, 0.717, 0.7256], ["O", 0.1901, 0.6393, 0.472], ["O", 0.4622, 0.4514, 0.0169], ["O", 0.4564, 0.2189, 0.0591], ["O", 0.4724, 0.9095, 0.4583], ["O", 0.2905, 0.1793, 0.7155], ["O", 0.7497, 0.5269, 0.9602], ["O", 0.6156, 0.6003, 0.1462], ["O", 0.068, 0.983, 0.1582], ["Ge", 0.1018, 0.2918, 0.3276], ["Ge", 0.3279, 0.4721, 0.0795], ["Ge", 0.7473, 0.3462, 0.6529], ["O", 0.3884, 0.5429, 0.4442], ["O", 0.6032, 0.5134, 0.3487], ["O", 0.3273, 0.7848, 0.0793], ["O", 0.0057, 0.7816, 0.0995], ["O", 0.9853, 0.5733, 0.1875], ["O", 0.0435, 0.0568, 0.4496], ["Ge", 0.0012, 0.1735, 0.5187], ["Ge", 0.7297, 0.8913, 0.5972], ["Ge", 0.8561, 0.7023, 0.7055], ["Ge", 0.0978, 0.4914, 0.159], ["O", 0.4509, 0.3002, 0.84], ["O", 0.0364, 0.2062, 0.2346], ["O", 0.8329, 0.9314, 0.1428], ["O", 0.1505, 0.7669, 0.9223], ["O", 0.2817, 0.3444, 0.137], ["O", 0.3726, 0.7364, 0.5605], ["O", 0.0717, 0.1878, 0.6413], ["O", 0.7533, 0.4193, 0.5277], ["O", 0.2414, 0.1223, 0.1485], ["O", 0.891, 0.3335, 0.6776], ["O", 0.8686, 0.5701, 0.6717], ["Ge", 0.4482, 0.9441, 0.8131], ["Ge", 0.3244, 0.6702, 0.4382], ["Ca", 0.5998, 0.9747, 0.3214], ["Ge", 0.3695, 0.9859, 0.3902], ["O", 0.2183, 0.5607, 0.1274], ["O", 0.4551, 0.0788, 0.8529], ["O", 0.3341, 0.8859, 0.8716], ["O", 0.6868, 0.4134, 0.7611], ["O", 0.8646, 0.352, 0.9071], ["O", 0.8615, 0.1652, 0.5257], ["O", 0.0183, 0.2971, 0.4464], ["Ge", 0.5963, 0.7463, 0.8138], ["Ge", 0.5055, 0.3238, 0.9713], ["O", 0.2678, 0.1974, 0.9406], ["O", 0.6126, 0.8106, 0.5972], ["Ge", 0.1237, 0.442, 0.9203], ["Ge", 0.3474, 0.6472, 0.7392], ["Ge", 0.1016, 0.6893, 0.8123], ["Ge", 0.1719, 0.1039, 0.7009], ["O", 0.0658, 0.8335, 0.5194], ["O", 0.9282, 0.1551, 0.8182], ["O", 0.6017, 0.1266, 0.2401], ["O", 0.4338, 0.2943, 0.3155]]}, "structure_after_r2scan": {"lattice_angstrom": [[12.042, -0.084, -0.179], [-0.084, 12.506, 0.069], [-0.179, 0.069, 12.34]], "sites_fractional": [["O", 0.0902, 0.3352, 0.8255], ["Ge", 0.7503, 0.1107, 0.5972], ["O", 0.2138, 0.2354, 0.3503], ["Ge", 0.6825, 0.612, 0.0198], ["Ge", 0.9454, 0.9216, 0.0728], ["O", 0.573, 0.8587, 0.8607], ["O", 0.9688, 0.624, 0.4233], ["Ge", 0.1256, 0.9552, 0.4922], ["Ca", 0.2465, 0.8772, 0.2183], ["O", 0.9812, 0.7496, 0.7717], ["O", 0.0879, 0.7628, 0.2853], ["O", 0.3588, 0.7554, 0.321], ["O", 0.0668, 0.5509, 0.8519], ["O", 0.213, 0.6803, 0.7234], ["Ge", 0.575, 0.2497, 0.2866], ["O", 0.3158, 0.364, 0.5111], ["O", 0.0906, 0.4277, 0.2767], ["Ge", 0.9766, 0.7147, 0.2007], ["O", 0.7098, 0.0069, 0.4997], ["O", 0.1256, 0.0406, 0.8174], ["O", 0.2315, 0.9504, 0.3973], ["Ge", 0.6245, 0.4146, 0.4562], ["O", 0.3686, 0.1371, 0.4701], ["Ge", 0.5556, 0.4783, 0.2145], ["O", 0.0569, 0.4124, 0.0392], ["O", 0.6844, 0.2243, 0.6457], ["Ge", 0.072, 0.7154, 0.4236], ["Ca", 0.9346, 0.4899, 0.5284], ["O", 0.6068, 0.352, 0.1902], ["Ge", 0.4682, 0.8659, 0.5822], ["O", 0.356, 0.5123, 0.6874], ["Ca", 0.4665, 0.7103, 0.1866], ["Ge", 0.3139, 0.2118, 0.0788], ["O", 0.7344, 0.7215, 0.7807], ["O", 0.3514, 0.6457, 0.9007], ["Ge", 0.3749, 0.1671, 0.8475], ["O", 0.2686, 0.443, 0.9408], ["O", 0.0422, 0.1629, 0.0012], ["O", 0.1924, 0.985, 0.6147], ["O", 0.4404, 0.9521, 0.6859], ["Ge", 0.3985, 0.4725, 0.5598], ["O", 0.3997, 0.995, 0.2663], ["Ge", 0.75, 0.8047, 0.1621], ["O", 0.7506, 0.0088, 0.699], ["Ge", 0.3404, 0.2649, 0.4157], ["O", 0.9424, 0.9671, 0.9389], ["Ge", 0.9529, 0.2965, 0.8031], ["Ge", 0.2934, 0.7646, 0.9522], ["O", 0.5333, 0.4209, 0.5639], ["O", 0.5782, 0.6366, 0.9226], ["O", 0.7534, 0.7321, 0.0404], ["O", 0.6571, 0.3065, 0.9758], ["Ge", 0.7432, 0.3942, 0.9063], ["Ge", 0.0868, 0.1255, 0.1314], ["O", 0.4173, 0.5206, 0.1961], ["O", 0.6452, 0.2862, 0.4095], ["O", 0.8459, 0.7411, 0.2521], ["O", 0.6218, 0.8225, 0.2149], ["O", 0.8362, 0.8157, 0.6043], ["Ge", 0.0117, 0.0797, 0.8901], ["O", 0.4787, 0.7003, 0.7269], ["O", 0.1956, 0.6527, 0.4627], ["O", 0.4691, 0.4349, 0.0246], ["O", 0.4602, 0.2103, 0.0748], ["O", 0.4732, 0.9471, 0.4653], ["O", 0.306, 0.1563, 0.7221], ["O", 0.7673, 0.5114, 0.9783], ["O", 0.622, 0.5868, 0.1462], ["O", 0.0496, 0.9904, 0.1525], ["Ge", 0.0893, 0.2951, 0.3156], ["Ge", 0.3304, 0.4598, 0.0786], ["Ge", 0.7487, 0.352, 0.6602], ["O", 0.4063, 0.5743, 0.4628], ["O", 0.6034, 0.5071, 0.3508], ["O", 0.3334, 0.7894, 0.084], ["O", 0.9938, 0.7919, 0.0824], ["O", 0.9867, 0.5838, 0.1609], ["O", 0.0371, 0.058, 0.447], ["Ge", 0.0055, 0.1744, 0.5159], ["Ge", 0.7266, 0.9028, 0.6046], ["Ge", 0.8564, 0.7091, 0.7015], ["Ge", 0.0937, 0.4933, 0.1494], ["O", 0.4623, 0.2791, 0.8523], ["O", 0.0241, 0.2103, 0.2212], ["O", 0.814, 0.9295, 0.1288], ["O", 0.1497, 0.7533, 0.9306], ["O", 0.2785, 0.3348, 0.1329], ["O", 0.3631, 0.7732, 0.5563], ["O", 0.0929, 0.1904, 0.6304], ["O", 0.7487, 0.4269, 0.5375], ["O", 0.2322, 0.117, 0.1489], ["O", 0.8961, 0.347, 0.6792], ["O", 0.8731, 0.5851, 0.6547], ["Ge", 0.4535, 0.931, 0.826], ["Ge", 0.3321, 0.6929, 0.4416], ["Ca", 0.5917, 0.9696, 0.3141], ["Ge", 0.3638, 0.0173, 0.3966], ["O", 0.2233, 0.5509, 0.1231], ["O", 0.4609, 0.0584, 0.88], ["O", 0.3305, 0.8703, 0.8649], ["O", 0.6928, 0.4138, 0.7716], ["O", 0.8732, 0.3383, 0.9088], ["O", 0.8671, 0.1706, 0.5447], ["O", 0.013, 0.2931, 0.4369], ["Ge", 0.5958, 0.7277, 0.815], ["Ge", 0.5138, 0.3096, 0.9839], ["O", 0.2726, 0.1838, 0.9441], ["O", 0.6063, 0.8222, 0.5988], ["Ge", 0.1261, 0.4392, 0.9172], ["Ge", 0.349, 0.6349, 0.7574], ["Ge", 0.1007, 0.683, 0.8161], ["Ge", 0.1777, 0.0952, 0.698], ["O", 0.056, 0.8344, 0.4971], ["O", 0.9321, 0.1574, 0.7994], ["O", 0.6129, 0.1269, 0.2559], ["O", 0.4386, 0.2969, 0.3194]]}, "run_times": ["r²SCAN and HSE06 on the channel's crystal in our DFT code (8 atoms): 120 s on 16 vCPUs (Intel Xeon).", "melt, quench and vibrations of the glass with PET-MAD, 6 runs (116 atoms): 1,270 to 2,792 s each on 4 vCPUs (AMD EPYC, Intel Xeon).", "r²SCAN relaxation of the glass in our DFT code, 6 runs (116 atoms): 188 to 1,297 s each on 16 vCPUs (AMD EPYC, Intel Xeon).", "levels of the glass in our DFT code, once with HSE06 and twice with dielectric-dependent PBE0, 6 runs (116 atoms): 676 to 1,976 s each on 16 vCPUs (AMD EPYC, Intel Xeon).", "melt and quench of the insulator on the channel with PET-MAD, 10 runs (232 atoms): 1,147 to 1,964 s each on 16 vCPUs (AMD EPYC).", "r²SCAN relaxation of the stack in our DFT code, 10 runs (232 atoms): 251 to 409 s each on 16 vCPUs (AMD EPYC, Intel Xeon)."]}